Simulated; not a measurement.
{"formula": "YInSe3", "space_group": "P3m1", "property": "one free layer's structure and bands, and the energy to peel it off the crystal", "method": {"name": "r²SCAN+rVV10", "program": "dft", "known_error": "In our tests its exfoliation energies lay within the wide scatter of measurements for three crystals and 35% under the one measurement for a fourth, the gaps of 11 monolayers were on average a fifth narrower than tunnelling spectra give on a substrate (which itself narrows them), and the ionisation energies of three dichalcogenides were within 0.15 eV of the usual values on a substrate, so that with the narrow gaps their affinities came out 0.4 to 0.6 eV too large, while wide-gap BN's ionisation energy was 1.5 eV too small."}, "notes": ["A layer's two faces differ, and the crystal's layers all point one way, so the free layer's energy includes that of the field across it, which the crystal lacks.", "The layer is polar, so its ionisation energies and affinities are for its lower face and then its upper one, by the heights in its structure.", "The layer's values leave out spin–orbit coupling.", "The shortest contact between the crystal's layers is Se–Se.", "The layer was relaxed with about 14 Å of vacuum between its images, keeping its symmetry, and wasn't tested for distortions or unstable vibrations. Its cell is converged to about 0.3% by its stress, with any steps made between relaxations in fixed cells.", "The space group and the ground state are the bulk crystal's, as are the sizes of the errors in the later notes, though their warnings about the method hold for the layer too."], "caution": "Some of these results are doubtful; see the notes after them.", "values": {"exfoliation_energy_meV_per_Å2": 23.5, "exfoliation_energy_meV_per_atom": 70, "exfoliation_energy_from_a_better_stacking_meV_per_Å2": 23.9, "layer_band_gap_eV": 0.76, "layer_gap_is_direct": true, "layer_valence_top_at": "Γ", "layer_conduction_bottom_at": "Γ", "layer_ionisation_energy_eV": [7.1, 5.1], "layer_electron_affinity_eV": [6.34, 4.34], "layer_step_in_vacuum_level_eV": 2.0, "layer_magnetic_order": "none", "layer_thickness_between_outermost_nuclei_Å": 6.77, "layer_strain_when_freed_percent": -0.2, "layer_spacing_in_the_crystal_Å": 9.66, "shortest_contact_between_layers_Å": 3.77}, "structure": {"free_layer": {"layer_group_in_its_standard_setting": "p3m1", "cell": {"a": 4.136, "b": 4.136, "gamma": 120.0}, "columns": ["element", "x", "y", "height_Å"], "atoms": [["Y", 0.3333, 0.6667, -2.026], ["In", 0.0, 0.0, 2.209], ["Se", 0.6667, 0.3333, -3.383], ["Se", 0.0, 0.0, -0.288], ["Se", 0.3333, 0.6667, 3.383]], "relaxed_in": "r²SCAN+rVV10"}, "bulk_crystal": {"cell": {"a": 4.145, "c": 9.659}, "sites": [["Y", "1a", 0, 0, 0], ["In", "1b", "1/3", "2/3", 0.4369], ["Se", "1a", 0, 0, 0.5527], ["Se", "1b", "1/3", "2/3", 0.1744], ["Se", "1c", "2/3", "1/3", 0.8544]], "relaxed_in": "r²SCAN+rVV10", "starting_structure": "a calculated one from the Alexandria database"}}, "ground_state": {"method": "r²SCAN+rVV10", "program": "dft", "energy_above_hull_meV_per_atom": 29, "magnetic_order": "none"}, "notes_on_the_results": {"notes": ["By an estimate from runs of rigid layers, the crystal would gain 0.4 meV/Å² by sliding its layers to another stacking.", "Where the edges lie is less sure than the gap, since other valleys may come close.", "The layer's gap in HSE06 isn't given, since that is set up only for a layer with a gap of its own whose two faces' vacuum levels differ by under 0.5 eV.", "The remaining notes are on the crystal's structure and ground state.", "At its size, the gap in r²SCAN+rVV10 is typically 20 to 40% too narrow, by our tests, and can be under half the real one."]}, "run_times": {"this_property": ["r²SCAN+rVV10 single point, 7 runs (5 atoms): from 4 s to 13 s (both of those: 108 k-points) on 4 vCPUs (AMD EPYC), summing to 48 s.", "r²SCAN+rVV10 relaxation in a fixed cell, 3 runs (5 atoms, 36 k-points, cell with vacuum): from 11 s (6 steps) to 14 s (5 steps) on 4 vCPUs (AMD EPYC), summing to 37 s.", "r²SCAN+rVV10 single point with band energies, 2 runs (5 atoms, 64 k-points, cell with vacuum): 8 s (bands at 8 k-points) and 18 s (bands at 71 k-points) on 4 vCPUs (AMD EPYC).", "Together these used 7.4 vCPU-minutes."]}}